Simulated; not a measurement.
{"formula": "BiSAt", "space_group": "P2_1/m", "property": "effective masses", "method": {"name": "r²SCAN+rVV10 without spin–orbit coupling or phonons, as the bare bands' conductivity masses, averaged over each edge's carriers at 300 K", "program": "The DFT code and BoltzTraP2 26.3.1", "known_error": "In our tests on two lead chalcogenides, of whose gaps spin–orbit coupling takes much, masses without it were about four times the measured ones or more."}, "notes": ["The layers lie in the ab plane.", "A carrier's mass is the harmonic mean over directions.", "The distance to the next band is the least at one k-point, among the states within 0.1 eV of the edge.", "Coordinates of k are in the reciprocal axes of the conventional cell.", "The remaining notes are on the crystal's structure and ground state.", "Nearly all the compounds of At from which the hull is built are copies of like elements' compounds, so a missing competing phase is likelier than usual.", "Spin–orbit coupling, left out unless a result names it, is strong in At. In our r²SCAN tests it raised four astatides' formation energies by 0.2 eV per At atom, lowered KAtF₄'s by as much, and narrowed the astatides' gaps by up to 0.9 eV.", "The ground state's two gaps alone don't show whether spin–orbit coupling has inverted the bands.", "Without spin–orbit coupling, the gap in r²SCAN+rVV10 of a compound of Pb, Bi or Po can be far wider than the real one, as it is in PbTe and Bi₂Te₃.", "With spin–orbit coupling a gap in r²SCAN+rVV10 is usually too narrow, unless the bands are inverted, so it needn't be nearer the real one than the gap without."], "caution": "Some of these results are doubtful; see the notes after them.", "structure": {"cell": {"a": 7.373, "b": 4.192, "c": 7.06, "beta": 95.75}, "sites": [["Bi", "2e", 0.2211, 0.25, 0.0113], ["S", "2e", 0.9058, 0.25, 0.7892], ["At", "2e", 0.6223, 0.25, 0.2951]], "relaxed_in": "r²SCAN+rVV10", "starting_structure": "a guess, made by putting other elements into another crystal's structure, with its cell estimated from like compounds, by learned potentials and a fit to DFT's volumes"}, "values": {"electron_mass_mₑ": 0.26, "electron_masses_by_direction_mₑ": {"along b": 0.15, "at 16° from [10−1]": 0.24, "at 19° from [101]": 1.3}, "electron_mass_within_layers_mₑ": 0.19, "electron_density_of_states_mass_mₑ": 0.34, "effective_density_of_conduction_states_at_300_K_per_cm3": 5.1e+18, "conduction_bottom_at": "zone-boundary point k = (0, 0, 0.5)", "distance_to_the_next_conduction_band_eV": 0.92, "hole_mass_mₑ": 1.2, "hole_masses_by_direction_mₑ": {"along b": 0.85, "at 7° from [101]": 0.9, "at 10° from [10−1]": 3.2}, "hole_mass_within_layers_mₑ": 1.0, "hole_density_of_states_mass_mₑ": 3.8, "effective_density_of_valence_states_at_300_K_per_cm3": 1.9e+20, "valence_top_at": "near k = (0.3, 0.13, 0.18)", "distance_to_the_next_valence_band_eV": 0.01}, "ground_state": {"method": "r²SCAN+rVV10", "program": "dft", "energy_above_hull_meV_per_atom": 25, "magnetic_order": "none"}, "notes_on_the_results": {"notes": ["Spin–orbit coupling, which is left out, takes much of HSE06's gap, so the real masses may be far from these, and even several times lighter.", "Spin–orbit coupling may invert these bands, which would make these masses false.", "The remaining notes are on the crystal's structure and ground state.", "The crystal lies 25 meV per atom above another structure of this formula, one built by analogy with a form of BiSI, in space group Pnma."]}, "run_times": {"this_property": ["r²SCAN+rVV10 single point with band energies, 2 runs (6 atoms, 48 k-points): 17 s (bands at 1 k-point) and 30 s (bands at 77 k-points) on 4 vCPUs (Intel Xeon).", "r²SCAN+rVV10 single point with band energies, 4 runs (6 atoms, 48 k-points): from 8 s to 18 s (both of those: bands at 320 k-points) on 16 vCPUs, summing to 59 s.", "BoltzTraP2, band interpolation and Boltzmann transport (6 atoms, 4 bands, 575 irreducible k-points): 5 s on 4 vCPUs (AMD EPYC).", "Together these used 19 vCPU-minutes."]}}